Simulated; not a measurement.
{"material": "amorphous Hf₄₆Zr₃₄Mg₁₂Sr₈ oxynitride with 6% N", "nominal_atomic_percent": {"Hf": 16.74, "Mg": 4.37, "N": 3.82, "O": 59.79, "Sr": 2.91, "Zr": 12.37}, "how_its_cells_were_made": "The learned potential PET-MAD-S 1.6 cooled 6 melts of about 102 atoms (starting temperature 4400 to 4500 K) at 97 to 300 K/ps, with its pressure corrected to DFT's, to 45% of their starting temperature, and then to 300 K in a few ps. VASP, in r²SCAN+rVV10 without spin, then relaxed each glass's atoms and volume at 0 K. Springs kept the hot anions from pairing. So fast a quench leaves more disorder than a real glass has, and the composition may really crystallise or unmix.", "cell": "Number 2 of 6. One cell's values scatter about the glass's.", "atoms_in_the_cell": {"Hf": 17, "Mg": 5, "N": 4, "O": 62, "Sr": 3, "Zr": 13}, "structure": {"method": "A learned potential's quench, last relaxed in r²SCAN+rVV10 by our DFT code.", "cubic_cell_side_angstrom": 10.936, "positions_angstrom": {"Hf": [[6.67, 8.74, 8.86], [1.15, 6.92, 6.14], [8.97, 7.9, 6.74], [9.55, 1.16, 1.62], [3.93, 9.31, 10.37], [4.13, 10.34, 3.09], [7.88, 3.42, 9.98], [7.6, 5.0, 4.34], [2.27, 4.37, 8.13], [1.19, 0.26, 3.41], [1.07, 8.54, 8.89], [0.37, 4.32, 4.4], [0.69, 3.88, 0.23], [4.06, 6.98, 8.05], [3.07, 2.35, 5.71], [4.01, 5.61, 4.88], [1.37, 0.08, 0.14]], "Mg": [[3.85, 9.34, 6.18], [7.01, 10.01, 3.81], [6.85, 3.59, 1.76], [6.19, 7.75, 5.45], [6.95, 2.28, 7.24]], "N": [[8.88, 4.56, 8.48], [0.48, 4.96, 6.45], [0.52, 4.24, 9.19], [0.56, 10.65, 9.05]], "O": [[2.49, 0.61, 1.89], [5.0, 2.98, 1.53], [8.42, 9.59, 7.96], [2.35, 9.54, 3.7], [6.47, 4.56, 0.03], [5.16, 9.27, 4.48], [1.49, 1.08, 5.19], [1.96, 8.98, 10.93], [2.72, 3.81, 0.53], [3.9, 1.09, 4.27], [5.88, 6.21, 4.21], [4.62, 3.6, 4.37], [8.23, 1.75, 8.8], [10.32, 7.66, 2.27], [5.05, 1.89, 6.66], [7.95, 8.72, 2.48], [4.61, 9.32, 1.36], [1.52, 2.5, 7.21], [3.38, 2.79, 8.94], [1.15, 9.06, 6.87], [7.93, 6.42, 5.89], [9.57, 5.34, 3.92], [9.92, 3.09, 5.39], [1.68, 6.05, 4.37], [9.08, 10.81, 10.93], [10.55, 7.24, 7.87], [0.23, 1.82, 0.38], [5.48, 8.55, 7.19], [6.32, 3.76, 8.58], [7.65, 5.33, 2.31], [10.37, 8.29, 10.09], [10.38, 7.72, 5.25], [7.44, 1.07, 5.58], [0.44, 4.53, 2.26], [7.3, 8.95, 10.76], [5.94, 0.48, 2.97], [7.33, 3.05, 3.57], [5.43, 10.34, 9.3], [8.64, 0.16, 3.19], [10.92, 10.36, 1.8], [3.89, 5.28, 9.2], [3.15, 0.18, 7.04], [3.22, 4.37, 6.32], [8.68, 6.75, 0.27], [8.01, 2.22, 0.85], [2.08, 3.23, 4.05], [5.3, 5.99, 6.75], [2.02, 6.56, 8.08], [5.59, 1.92, 9.98], [10.07, 1.0, 7.02], [8.04, 8.95, 5.17], [9.48, 4.27, 0.2], [7.19, 3.86, 6.02], [7.79, 7.09, 8.35], [0.42, 6.01, 0.24], [3.12, 8.78, 8.58], [3.29, 7.36, 5.96], [10.6, 10.42, 4.75], [5.13, 7.65, 9.79], [3.17, 0.28, 10.18], [3.67, 5.53, 2.75], [10.62, 1.82, 3.2]], "Sr": [[6.26, 7.01, 1.25], [6.45, 0.31, 0.57], [1.82, 7.19, 2.08]], "Zr": [[9.14, 8.74, 0.66], [9.42, 0.12, 8.88], [9.6, 8.91, 3.77], [4.68, 3.68, 10.36], [5.91, 1.94, 4.48], [7.08, 5.25, 7.5], [9.38, 1.21, 4.92], [4.31, 1.08, 8.56], [1.07, 0.14, 6.94], [9.96, 6.05, 9.64], [3.38, 3.61, 2.48], [9.64, 5.68, 1.84], [10.43, 3.51, 7.42]]}}, "density": {"method": "The volume that VASP's r²SCAN+rVV10 gave after the learned potential's quench.", "known_error": "It was 4% from the measured density (root mean square) in 45 oxide glasses and dense films.", "g_per_cm3": 7.18}, "thermal_conductivity": {"method": "Calculated by the harmonic theory of Allen and Feldman, in r²SCAN+rVV10 without spin, by our plane-wave PAW DFT code. That relaxed the cell's atoms again at its volume, to 0.003 eV/Å, and found its force constants by perturbation theory, at 500 eV and Γ. They were interpolated to 4×4×4 wavevectors, with the long-ranged forces of the Born charges. A mode's diffusivity sums its couplings to the others by the heat flux, and we gave that sum's delta function a Gaussian's standard deviation of 1.1 meV, which is four spacings of the lower half of the modes. The modes have Bose–Einstein statistics, and the structure is frozen at every temperature. Anharmonicity, the long free paths of sound waves, any electrons' heat and a film's interfaces are left out.", "known_error": "It usually reads low, and it failed its check on films. For about 55 bulk oxide glasses at room temperature, it gave a median 0.8 of the measured value, and 0.65 to 1.1 for eight in ten. About a quarter of those were measured as diffusivities, which we multiplied by our own heat capacities. For 19 oxide and nitride films the median was 0.8 too, but that range was 0.5 to 1.6, and it predicted the changes between one laboratory's films no better than assuming none. In–Zn and In–Ga–Zn oxides read 0.45 to 0.75, and no oxide of Hf or Zr could be checked. Other temperatures are nearly unchecked, and the cold values can be much lower still, as Si₃N₄'s was at 100 K.", "at_300_k_w_per_m_k": 0.866, "along_x_y_and_z_at_300_k_w_per_m_k": [0.868, 0.785, 0.946], "by_temperature_w_per_m_k": {"100 K": 0.416, "150 K": 0.587, "200 K": 0.714, "250 K": 0.803, "300 K": 0.866, "400 K": 0.943, "500 K": 0.985, "600 K": 1.01}}, "dielectric_response": {"method": "Perturbation theory in r²SCAN+rVV10 by our DFT code, on a shifted 2×2×2 mesh, with the ions' part from the harmonic modes at Γ. One soft mode can dominate that part in a cell.", "known_error": "These weren't themselves checked against measurements. In 356 oxide cells both constants were a median 2% above those of a method in VASP, whose static constant erred by about 25% against measured oxides. That one was 1.6 to 1.8 times too high for five of nine films with much La or Zr, and only 0.4 to 0.6 of the four highest measured constants, those of Nb₂O₅, SrTa₂O₆, LaLuO₃ and a bismuth borate.", "electronic_dielectric_constant": 4.45, "static_dielectric_constant": 22.7, "mean_born_charges_e": {"Hf": 4.92, "Mg": 2.21, "N": -3.15, "O": -2.49, "Sr": 2.72, "Zr": 4.94}}, "notes_on_the_results": {"remarks": ["1 of the 6 melts showed Bragg peaks at first, and ended amorphous only when cooled again, faster."]}, "run_times": ["r²SCAN+rVV10 relaxation, perturbation theory with a field and Allen–Feldman sums in our DFT code (104 atoms): 787 s on 16 vCPUs (AMD EPYC)."]}